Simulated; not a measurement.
{"formula": "LuV2O6", "space_group": "P-1", "property": "altermagnetism and spin splitting", "method": {"name": "r²SCAN+U (U = 1 eV on V)", "program": "dft", "known_error": "Its classing of a given order agreed with a second analysis for all 137 antiferromagnets in our tests, so it is as sure as the calculated order and structure."}, "notes": ["These values belong to the calculated collinear order, which may well not be the real one, and another order would have others.", "The remaining notes are on the crystal's structure and ground state.", "r²SCAN+U can choose the wrong magnetic order, or give one to a crystal that really has none.", "A U can give moments to a compound with one d electron that really has none, as it does the metal SrVO₃, and VO₂, whose ions really pair.", "With a U, an order of the d orbitals can distort a crystal far more than it really does."], "caution": "The crystal's structure or ground state is in some doubt; see the notes after the results.", "values": {"is_altermagnet": false, "largest_spin_moment_within_a_sphere_μB": 0.7}, "structure": {"cell": {"a": 5.083, "b": 6.584, "c": 7.247, "alpha": 74.67, "beta": 69.52, "gamma": 69.78}, "sites": [["Lu", "2i", 0.0266, 0.0337, 0.2197], ["V", "2i", 0.2476, 0.3572, 0.3547], ["V", "2i", 0.2823, 0.3794, 0.8333], ["O", "2i", 0.1415, 0.3836, 0.1238], ["O", "2i", 0.1774, 0.4487, 0.5865], ["O", "2i", 0.188, 0.1199, 0.8971], ["O", "2i", 0.1988, 0.1053, 0.4491], ["O", "2i", 0.3478, 0.7061, 0.2243], ["O", "2i", 0.381, 0.6923, 0.7439]], "relaxed_in": "r²SCAN+U (U = 1 eV on V)", "starting_structure": "a calculated one from the Alexandria database"}, "ground_state": {"method": "r²SCAN+U", "program": "dft", "energy_above_hull_meV_per_atom": 63, "magnetic_order": "antiferromagnetic", "kind_of_order_is_decided_in_this_method": false}, "notes_on_the_results": {"notes": ["In the calculated order, spins are parallel out to 4.63 Å, and opposed in all of the V2–V2 pairs at 4.65 Å and in all at 5.04 Å. An element's sites are numbered as they come in the structure. The real crystal's pattern can be another.", "It isn't an altermagnet, since a translation takes one spin's atoms to the other's, which makes the two spins' bands the same at every k-point. None of the orders that were searched is one.", "The remaining notes are on the crystal's structure and ground state.", "The crystal's relaxation began in space group C2/m with 9 atoms in the primitive cell, and didn't keep that symmetry.", "Against the structure on which the magnetic orders were first compared, the lowest one's relaxation strains the crystal by up to 1.5% and shifts atoms by up to 0.30 Å."]}}